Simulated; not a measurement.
{"formula": "LaRu2Ge2", "space_group": "I4/mmm", "property": "electron–phonon coupling and superconductivity", "method": {"name": "Harmonic phonons and their coupling to the electrons by linear response in r²SCAN, without spin–orbit coupling, and then the isotropic Eliashberg equations, with an assumed μ* of 0.13, the conventional value (arXiv:cond-mat/9604124), which we take at the phonons' root mean square energy", "program": "dft", "known_error": "In our tests on 39 superconductors it gave 0.3 to 5.5 times the measured transition temperature, and typically 1.3 times, on 20 its λ was typically 1.5 times the value inferred from experiment, and a few metals that hardly superconduct, or don't, got transitions of up to 12 K."}, "notes": ["The mesh of phonons stands for a supercell 12 Å wide. The electrons' smearing of 0.4 eV, with which the phonons were calculated, can hide a weak charge-density wave. For the sums over the Fermi surface, the phonons and their coupling were interpolated onto a much denser mesh.", "A transition temperature of zero means that none was found down to 0.1 K."], "values": {"electron_phonon_coupling_lambda": 0.25, "lambda_by_the_element_that_moves": {"La": 0.08, "Ru": 0.09, "Ge": 0.08}, "three_lowest_branches_share_of_lambda_percent": 34, "most_strongly_coupled_share_of_the_zone_that_gives_half_of_lambda_percent": 43, "superconducting_temperature_K": 0.0, "superconducting_temperature_at_other_mu_star_K": {"0.10": 0, "0.16": 0}, "superconducting_temperature_anisotropic_K": 0.0, "sommerfeld_coefficient_with_phonon_enhancement_mJ_per_K2_per_mol_of_formula_units": 5.5, "states_of_both_spins_at_fermi_level_per_eV_per_atom": 0.37, "plasma_energy_eV": 4.0, "root_mean_square_fermi_speed_1e6_m_per_s": 0.55, "coupling_weighted_logarithmic_mean_phonon_energy_meV": 15, "coupling_weighted_root_mean_square_phonon_energy_meV": 19, "lambda_times_mean_square_phonon_energy_meV2": 88, "phonon_energy_below_which_half_of_lambda_lies_meV": 13, "highest_phonon_energy_meV": 35}, "structure": {"cell": {"a": 4.309, "c": 10.135}, "sites": [["La", "2a", 0, 0, 0], ["Ru", "4d", 0, 0.5, 0.25], ["Ge", "4e", 0, 0, 0.3625]], "relaxed_in": "r²SCAN", "starting_structure": "a calculated one from the Materials Project"}, "ground_state": {"method": "r²SCAN", "program": "dft", "energy_above_hull_meV_per_atom": 0, "magnetic_order": "none"}, "notes_on_the_results": {"notes": ["With an eighth of the points on the mesh for the Fermi surface, λ comes out within 1%. The full mesh's density of states is within 3% of the converged one. The phonons' own mesh wasn't refined. At q = (0.5, 0, 0.5) in the reciprocal axes of the cell that is given, where a distortion would double the primitive cell, the phonons are merely interpolated, so an instability there could be missed."]}, "run_times": {"this_property": ["r²SCAN single point, 2 runs (5 atoms): 3 s (128 k-points) and 12 s (972 k-points) on 4 vCPUs (AMD EPYC).", "r²SCAN relaxation (5 atoms, 400 k-points, 2 steps): 5 s on 4 vCPUs (AMD EPYC).", "r²SCAN DFPT electron–phonon coupling with its ground state, Boltzmann resistivity and Eliashberg equations (5 atoms, 432 k-points, 16-point q-mesh, 8,192-point fine k- and q-mesh): 29 min on 16 vCPUs (AMD EPYC).", "Together these used 7.8 vCPU-hours."]}}